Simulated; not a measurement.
{"formula": "Mg8NiAu2", "space_group": "C2/m", "property": "Bader charges", "method": {"name": "r²SCAN, with Bader's analysis of the density", "program": "our DFT code", "known_error": "In our tests on over 100 crystals, our DFT code's and VASP's mean charges of an element differed by 0.01 e in the median, and by about 0.3 e at most, in perchlorates, where our DFT code's match a calculation with all the electrons."}, "notes": ["Sites are numbered by element in the order of the structure's list, and are given only where an element's atoms differ by 0.05 e or more.", "A Bader charge is not an oxidation state: in a salt it's usually smaller, and in an alloy it also counts how the atoms share the space.", "Our own script averages the atoms' charges, and gives any maximum of the density on a bond between two like atoms of a non-metal or metalloid to those atoms.", "Electrons between the atoms, as in an electride, count as an atom's unless the density has a maximum there.", "The values leave out spin–orbit coupling."], "values": {"mean_charges_e": {"Mg": 1.44, "Ni": -4.27, "Au": -3.62}, "charges_of_unlike_sites_e": {"Mg1": 1.41, "Mg2": 1.47, "Mg3": 1.46, "Mg4": 1.42}, "mean_basin_volumes_Å3": {"Mg": 7.6, "Ni": 49.9, "Au": 48.5}}, "structure": {"cell": {"a": 15.228, "b": 4.582, "c": 6.438, "beta": 112.48}, "sites": [["Mg", "4i", 0.1008, 0, 0.4288], ["Mg", "4i", 0.1591, 0, 0.9337], ["Mg", "4i", 0.3096, 0, 0.7342], ["Mg", "4i", 0.4797, 0, 0.2137], ["Ni", "2a", 0, 0, 0], ["Au", "4i", 0.3205, 0, 0.3192]], "relaxed_in": "r²SCAN", "starting_structure": "a calculated one from the Alexandria database"}, "ground_state": {"method": "r²SCAN", "program": "our DFT code", "energy_above_hull_meV_per_atom": 54, "magnetic_order": "none"}, "run_times": {"this_property": ["Our DFT code, r²SCAN single point with Bader charges (11 atoms, 480 k-points): 42 s on 16 vCPUs (Intel Xeon)."]}}